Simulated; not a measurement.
{"formula": "SrCa2Sn4", "space_group": "C2/c", "property": "Bader charges", "method": {"name": "r²SCAN, with Bader's analysis of the density", "program": "our DFT code", "known_error": "In our tests on over 100 crystals, our DFT code's and VASP's mean charges of an element differed by 0.01 e in the median, and by about 0.3 e at most, in perchlorates, where our DFT code's match a calculation with all the electrons."}, "notes": ["Sites are numbered by element in the order of the structure's list, and are given only where an element's atoms differ by 0.05 e or more.", "A Bader charge is not an oxidation state: in a salt it's usually smaller, and in an alloy it also counts how the atoms share the space.", "Our own script averages the atoms' charges, and gives any maximum of the density on a bond between two like atoms of a non-metal or metalloid to those atoms.", "Electrons between the atoms, as in an electride, count as an atom's unless the density has a maximum there.", "The values leave out spin–orbit coupling."], "values": {"mean_charges_e": {"Sr": 1.37, "Ca": 1.33, "Sn": -1.01}, "charges_of_unlike_sites_e": {"Sn1": -0.92, "Sn2": -1.1}, "mean_basin_volumes_Å3": {"Sr": 21.9, "Ca": 16.1, "Sn": 40.0}}, "structure": {"cell": {"a": 18.434, "b": 6.472, "c": 7.253, "beta": 98.45}, "sites": [["Sr", "4e", 0, 0.2462, 0.25], ["Ca", "8f", 0.1944, 0.4248, 0.1546], ["Sn", "8f", 0.0791, 0.2566, 0.8131], ["Sn", "8f", 0.159, 0.0867, 0.5116]], "relaxed_in": "r²SCAN", "starting_structure": "a calculated one from the Alexandria database"}, "ground_state": {"method": "r²SCAN", "program": "our DFT code", "energy_above_hull_meV_per_atom": 73, "magnetic_order": "none"}, "run_times": {"this_property": ["Our DFT code, r²SCAN single point with Bader charges (14 atoms, 240 k-points): 30 s on 16 vCPUs (Intel Xeon)."]}}